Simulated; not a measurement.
{"formula": "Eu2Rh5B4", "space_group": "Fmmm", "property": "orbital make-up of the electronic states", "method": {"name": "r²SCAN, with Löwdin's projections of the states", "program": "our DFT code", "known_error": "In our tests on 61 crystals, our DFT code and VASP agreed within 0.05 eV on a centre and 1 point on a share nine times in ten, but another choice of orbitals often changes a share by 10 to 60% of itself, and typically moves a centre by 0.1 eV, or by 0.3 for an early metal's d and 0.7 for a metal's p."}, "notes": ["Our DFT code projects the states on free atoms' orbitals, made orthogonal by Löwdin's method, and our own script averages over energy, so counts and shares are approximate.", "A shell's centre is the mean energy of the middle 80% of its filled states, over all its element's atoms, and its marks are the means around their 10% and 90% points. Its count includes its share of the bonds, so a formally empty shell has one too.", "Energies are from the Fermi level, and states are counted down to −12 eV, or −17 for Eu 5d and B 2p. A shell may have gaps between its marks, so its centre is a mean and needn't be a level. Weight in a distant band can pull a mark far out, and the centre too.", "Densities of states are of both spins, and are converged to about 5%, except beside narrow peaks and in dips. Those at the Fermi level are averaged over about 0.1 eV, so beside a steep edge they take in its tail.", "The rest of the states lies in shells that aren't named, such as most elements' outer s, or in no orbital, as between the atoms. Most metals' empty p shells aren't projected on, so their neighbours' counts and shares take in part of that weight.", "The d shell of Eu is wide enough to take in part of the neighbours' states, so its weight in the filled states and at the Fermi level can be too high.", "These states are calculated without spin–orbit coupling, which would split Eu 4f.", "The remaining notes are on the crystal's structure and ground state.", "r²SCAN puts Eu's filled 4f levels too high, which narrows the gap of a compound of divalent Eu or closes it, and its volume can be 5% too small. It also binds trivalent Eu too weakly, by about 0.6 eV for each Eu atom beyond its usual error, in our test against measurement.", "r²SCAN can choose the wrong magnetic order in a metal."], "structure": {"cell": {"a": 5.496, "b": 9.929, "c": 11.241}, "sites": [["Eu", "8i", 0, 0, 0.3575], ["Rh", "4a", 0, 0, 0], ["Rh", "8e", 0.25, 0.25, 0], ["Rh", "8f", 0.25, 0.25, 0.25], ["B", "16m", 0, 0.1618, 0.1296]], "relaxed_in": "r²SCAN", "starting_structure": "a measured one from the Crystallography Open Database"}, "values": {"filled_shells": {"Eu 5d": {"electrons_per_atom": 1.6, "centre_eV": -3.38, "lower_mark_eV": -8.1, "upper_mark_eV": -0.7}, "Eu 4f": {"electrons_per_atom": 6.7, "centre_eV": -0.38, "lower_mark_eV": -0.6, "upper_mark_eV": -0.2}, "Rh 4d": {"electrons_per_atom": 8.1, "centre_eV": -3.28, "lower_mark_eV": -6.1, "upper_mark_eV": -1.3}, "B 2p": {"electrons_per_atom": 2.3, "centre_eV": -3.9, "lower_mark_eV": -6.0, "upper_mark_eV": -0.9}}, "states_at_the_fermi_level_per_eV_per_atom": 0.46, "mean_states_per_eV_per_atom_in_ranges_from_the_fermi_level": {"−1.5 to 0 eV": 1.26, "−0.3 to 0 eV": 1.48, "0 to 0.3 eV": 0.28, "0 to 1.5 eV": 0.34}, "shares_at_the_fermi_level_percent": {"Eu 4f": 60, "Rh 4d": 21, "B 2p": 10, "Eu 5d": 6, "the rest": 3}, "states_at_the_fermi_level_per_eV_per_atom_of_its_element": {"Eu 5d": 0.14, "Eu 4f": 1.5, "Rh 4d": 0.21, "B 2p": 0.13}}, "ground_state": {"method": "r²SCAN", "program": "our DFT code", "energy_above_hull_meV_per_atom": 0, "magnetic_order": "ferromagnetic"}, "notes_on_the_results": {"notes": ["Within 1.5 eV of the Fermi level the density of states, per eV and atom and averaged over about 0.1 eV, is highest (3.19) at −0.40 eV. It stays above half of that from −0.58 to −0.18 eV. Within 1.5 eV of the Fermi level it is lowest (0.13) at +0.40 eV."]}, "run_times": {"this_property": ["Our DFT code, r²SCAN single point with density of states (11 atoms, 8×8×8 k-mesh, 15×15×15 k-mesh for the density of states, spin-polarised): 85 s on 16 vCPUs (AMD EPYC)."]}}